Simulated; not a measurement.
{"formula": "Zr3Pd2ZnAl3", "space_group": "P-62m", "property": "optical response and colour of a metal", "method": {"name": "r²SCAN", "program": "dft", "known_error": "In our tests on 21 metals, its reflectance near 633 nm missed the measured one by 4 percentage points in the median, but by 19 to 28 in copper, TiN and AuAl₂, and in an earlier test by 38 in VN."}, "notes": ["The spectrum is that of independent particles, without local fields or spin–orbit coupling. The free electrons' damping isn't calculated, but taken as 0.1 eV. The transitions between bands are smeared by 0.1 eV, and their lifetimes, which would smooth peaks and dips, are left out.", "A reflectance is a flat surface's at normal incidence, and the colour is that of its mirror reflection in daylight. They and ε are means over polarisations. The film is free-standing and has that mean ε, and the sunlight is AM1.5G. The sphere is far smaller than the wavelength, and a value for a range is a mean over photon energy.", "The lowest plasmon is taken as the first energy at which ε₁ rises through zero with an ε₂ under 2, or under 5 if that zero is sharp. The strongest peak of energy loss can lie far higher. Over 8 eV ε₁ often grazes zero, so the plasmon can be many eV wide, and another zero could have counted. Its energy hasn't been tested against measurement."], "structure": {"cell": {"a": 7.348, "c": 3.388}, "sites": [["Zr", "3f", 0.3851, 0, 0], ["Pd", "2d", "1/3", "2/3", 0.5], ["Zn", "1a", 0, 0, 0], ["Al", "3g", 0.7283, 0, 0.5]], "relaxed_in": "r²SCAN", "starting_structure": "a calculated one from the Alexandria database"}, "values": {"unscreened_plasma_energy_of_free_electrons_eV": 3.12, "least_unscreened_plasma_energy_over_polarisations_eV": 2.76, "polarisation_of_plasmon_and_onset": "along c", "lowest_plasmon_eV": 14.72, "interband_onset_eV": null, "reflectance_percent": {"450 nm": 56, "550 nm": 55, "633 nm": 59, "650 nm": 60}, "permittivity_at_633_nm": {"ε1": -2.5, "ε2": 22}, "interband_ε2": {"0.5 eV": 40, "0.75 eV": 37, "1 eV": 43, "1.25 eV": 47, "1.5 eV": 30, "2 eV": 22, "3 eV": 13, "5 eV": 9.6}, "plasmonic_quality_−ε1/ε2_at_633_nm": 0.11, "colour_CIELAB": {"L*": 79, "a*": 2, "b*": 0, "C*": 2}, "sunlight_absorbed_by_an_opaque_piece_percent": 41, "daylight_through_a_10_nm_film_percent": 22, "width_of_hyperbolic_range_eV": 0.0, "absorption_of_a_small_sphere_in_water_um2_per_um3": {"400 to 700 nm": 15, "700 to 1350 nm": 3.8}, "mean_interband_ε2_from_800_to_2500_nm": 39}, "ground_state": {"method": "r²SCAN", "program": "dft", "energy_above_hull_meV_per_atom": 95, "magnetic_order": "none"}, "notes_on_the_results": {"notes": ["The free electrons' plasma energy is 3.12 eV (2.8 across c and 3.7 along c). The plasmon is given for light polarised along c, where the crystal conducts best. That polarisation's ε₁ first rises through zero at 0.65 eV, but with an ε₂ of 38 that is too damped to count as a plasmon. The lowest zero that is sharp, or has little loss, is the plasmon at 14.72 eV.", "For light polarised along c, the ε₂ of the transitions between bands is already over 1 at 0.3 eV, the lowest energy that is looked at, so no onset is given. A clear window, in which it stays under 1 just above the plasmon, is looked for only where the plasmon lies under 5 eV.", "At 633 nm, by axis, ε is 0.31 + 25i across c and −8.2 + 17i along c. Depending on the polarisation, it reflects 57% across c and 62% along c, a contrast of 5 points.", "The absorption of a small sphere of it in water has no strong, clear peak between 0.5 and 5 eV, but rises to 55 μm² per μm³ by 5 eV. The sphere's plasmon needs ε₁ near −3.5 and a small ε₂.", "From 1.26 eV to 1.99 eV, ε₁ is negative for one polarisation and positive for another, and that is the widest of several such stretches. But to count as hyperbolic it has to be larger in size than ε₂ in both, and no such range is 0.05 eV wide. Within that stretch it comes nearest at 1.56 eV, where ε is 6.4 + 29i across c and −20 + 31i along c."]}, "run_times": {"this_property": ["r²SCAN single point with independent-particle optics (9 atoms, 468 k-points, 121 bands, k·p interpolation between the k-points): 89 s on 4 vCPUs (AMD EPYC)."]}}